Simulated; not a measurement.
{"formula": "Sc6AsS3", "space_group": "P2_1/m", "property": "orbital make-up of the electronic states", "method": {"name": "r²SCAN, with Löwdin's projections of the states", "program": "our DFT code", "known_error": "In our tests on 61 crystals, our DFT code and VASP agreed within 0.05 eV on a centre and 1 point on a share nine times in ten, but another choice of orbitals often changes a share by 10 to 60% of itself, and typically moves a centre by 0.1 eV, or by 0.3 for an early metal's d and 0.7 for a metal's p."}, "notes": ["Our DFT code projects the states on free atoms' orbitals, made orthogonal by Löwdin's method, and our own script averages over energy, so counts and shares are approximate.", "A shell's centre is the mean energy of the middle 80% of its filled states, over all its element's atoms, and its marks are the means around their 10% and 90% points. Its count includes its share of the bonds, so a formally empty shell has one too.", "Energies are from the Fermi level, and states are counted down to −17 eV. A shell may have gaps between its marks, so its centre is a mean and needn't be a level. Weight in a distant band can pull a mark far out, and the centre too.", "Densities of states are of both spins, and are converged to about 5%, except beside narrow peaks and in dips. Those at the Fermi level are averaged over about 0.1 eV, so beside a steep edge they take in its tail.", "The rest of the states lies in shells that aren't named, such as most elements' outer s, or in no orbital, as between the atoms. Most metals' empty p shells aren't projected on, so their neighbours' counts and shares take in part of that weight.", "The d shell of Sc is wide enough to take in part of the neighbours' states, so its weight in the filled states and at the Fermi level can be too high."], "structure": {"cell": {"a": 10.688, "b": 3.663, "c": 10.993, "beta": 113.94}, "sites": [["Sc", "2e", 0.0351, 0.25, 0.4002], ["Sc", "2e", 0.2546, 0.25, 0.7633], ["Sc", "2e", 0.4102, 0.25, 0.5715], ["Sc", "2e", 0.4394, 0.25, 0.1215], ["Sc", "2e", 0.773, 0.25, 0.717], ["Sc", "2e", 0.8985, 0.25, 0.0571], ["As", "2e", 0.7863, 0.25, 0.4393], ["S", "2e", 0.0266, 0.25, 0.7739], ["S", "2e", 0.4086, 0.25, 0.3397], ["S", "2e", 0.6548, 0.25, 0.0581]], "relaxed_in": "r²SCAN", "starting_structure": "a calculated one from the Alexandria database"}, "values": {"filled_shells": {"Sc 3d": {"electrons_per_atom": 2.0, "centre_eV": -2.23, "lower_mark_eV": -7.6, "upper_mark_eV": -0.2}, "As 4s": {"electrons_per_atom": 1.6, "centre_eV": -11.58, "lower_mark_eV": -11.9, "upper_mark_eV": -10.5}, "As 4p": {"electrons_per_atom": 4.0, "centre_eV": -3.48, "lower_mark_eV": -5.1, "upper_mark_eV": -2.5}, "S 3p": {"electrons_per_atom": 4.7, "centre_eV": -5.42, "lower_mark_eV": -6.4, "upper_mark_eV": -4.3}}, "states_at_the_fermi_level_per_eV_per_atom": 0.57, "mean_states_per_eV_per_atom_in_ranges_from_the_fermi_level": {"−1.5 to 0 eV": 0.6, "−0.3 to 0 eV": 0.66, "0 to 0.3 eV": 0.62, "0 to 1.5 eV": 0.7}, "shares_at_the_fermi_level_percent": {"Sc 3d": 84, "S 3p": 2, "As 4p": 1, "the rest": 12}, "states_at_the_fermi_level_per_eV_per_atom_of_its_element": {"Sc 3d": 0.81, "As 4s": 0.007, "As 4p": 0.053, "S 3p": 0.045}}, "ground_state": {"method": "r²SCAN", "program": "our DFT code", "energy_above_hull_meV_per_atom": 35, "magnetic_order": "none"}, "notes_on_the_results": {"notes": ["Within 1.5 eV of the Fermi level the density of states, per eV and atom and averaged over about 0.1 eV, is highest (1.07) at the upper end of that range. Within 1.5 eV of the Fermi level it is lowest (0.071) at the lower end of that range."]}, "run_times": {"this_property": ["Our DFT code, r²SCAN single point with density of states (20 atoms, 160 k-points, 882-point k-mesh for the density of states): 94 s on 16 vCPUs (AMD EPYC)."]}}